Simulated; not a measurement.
{"step": "SiOC(CH3)(CHC(CH3)(O))* → acac* + Si*", "abbreviations": {"acac": "acetylacetonate, C5H7O2"}, "face": "Mo(321)", "about": "Part of a network of reactions for the thermal atomic layer deposition of Mo on itself. The slab was cut from the crystal at rev-vdW-DF2's lattice (a = 3.149 Å), and is 8.2 Å thick, with its lowest 45% of atoms held. It has narrow (110) terraces, between close-packed steps. In rev-vdW-DF2's tests of this slab with Cl, CO and an adatom, a finer k-mesh than the energies' moved an energy of adsorption by up to 0.02 eV (0.9%), a wider cell (where the site was the same) by 0.010 eV (0.5%), and more held layers by 0.007 eV (0.4%), where the percentages are of those energies' mean size.", "method": "Plane-wave PAW DFT in our DFT code. rev-vdW-DF2 made the structures and vibrations, from starts that learned potentials proposed, and r²SCAN+rVV10, optB88-vdW and RPBE are single points on those structures. optB88-vdW is close kin to rev-vdW-DF2, so their agreement shows little, and RPBE has no dispersion, so it binds large fragments too weakly. A star marks what is adsorbed. Each fragment is alone in its cell on a clean face, where a film that grows is crowded and rough. Energies are electronic, with no zero-point energy unless they say so. The slab is Mo66, with its lowest 30 atoms held, in a cell of 1.11 nm² by 25 Å, with a dipole correction. Its k-mesh is 2×2 shifted for structures and 3×3 for energies, which are extrapolated from a Gaussian smearing of 0.2 eV. Each energy had a search for lower electronic states. rev-vdW-DF2's also tested for a magnet, and the other methods have spin only where it found one. Wavenumbers are with the slab held still, so by the reduced mass the stretch of a bond to one of its atoms is too low, by up to about half where that atom is much the lighter. Reactants and products are each at their lowest found, and apart, from runs that aren't among those timed here. Atoms count as bonded within 1.22 times the sum of their covalent radii plus 0.1 Å, and hollows of different stacking aren't told apart.", "search": "The learned potential PET-MAD began 18 scans and 40 guesses with the bonds half made, and refined the lowest, which it also tried at 24 other places. Another learned potential climbed from 32 copies of the lowest tops. DFT tried 2 of the lowest paths, and a lower one may exist. Moves between sites and conformers are taken to be faster than the step. One calculator jumped between all these structures, which is the likely cause of any warning on its trajectory's energy.", "known_errors": ["Against 15 barriers of small molecules on Ru, Rh, Ir and NiAl, derived from measurements (three are those of functionals that match molecular beams, one of them RPBE), the mean absolute error was 0.41 eV (46% of the mean size) in rev-vdW-DF2, 0.50 (55%) in r²SCAN+rVV10, 0.35 (39%) in optB88-vdW and 0.16 (18%) in RPBE. On average rev-vdW-DF2 put the 7 from the gas 0.56 eV (77%) too low, the 5 splittings on the surface 0.29 eV (31%) too low and the 3 recombinations 0.28 eV (22%) too high. In rev-vdW-DF2, 29 differences between them of over 0.2 eV (0.87 on average) were 58% off, and 86% had the right sign. So rev-vdW-DF2 missed our pass mark (0.2 eV and 25%, with differences under 50% off and 85% right in sign). RPBE met it. Trends between faces are barely tested. No measured case had a halogen, a precursor or a large ligand, or was on Mo or a silicide.", "A random 162 steps were searched again on PET-MAD alone, about three times as hard and from another seed. In rev-vdW-DF2 its top was over 0.1 eV lower (about 14% of a typical barrier) in 24, and that much higher in 11. Only 10 of the lower ones were converged saddles that lead to the products, and those were at most 0.5 eV lower.", "As a test of the program alone, VASP made r²SCAN+rVV10 single points on the same structures for 1099 steps of smaller fragments without spin. Its barriers differed from our DFT code's by a mean 0.004 eV (0.6% of their mean size), and by at most 0.03."], "outcome": "The top is a saddle that was converged on DFT's forces, with a negative curvature along its mode. DFT relaxations from its two sides gave the structures before and after it. Those could stop at 0.05 eV/Å, so either may be a shelf and no true minimum.", "top_above_the_reactants_eV": {"rev-vdW-DF2": 0.01, "r²SCAN+rVV10": 0.05, "optB88-vdW": 0.01, "RPBE": -0.01, "range": "0.06 eV, of values near zero (0.04 eV without RPBE)"}, "reaction_energy_eV": {"rev-vdW-DF2": -0.7, "r²SCAN+rVV10": -0.75, "optB88-vdW": -0.65, "RPBE": -0.59, "range": "0.16 eV, 24% of their mean size (0.10 eV without RPBE)", "signs": "agree"}, "rates": {"about": "By transition-state theory, at kT/h over the highest in free energy of the top and the two sides, with no tunnelling, diffusion or count of equivalent paths. Where two fragments meet, a constant is per site, and is to be multiplied by both coverages. The adsorbate's atoms vibrate harmonically on a rigid slab, with imaginary modes and those under 50 cm⁻¹ raised to that, which understates the entropy of what is loosely bound.", "°C": [200, 300, 400], "forward": {"rev-vdW-DF2_zero_point_change_to_the_top_eV": -0.01, "rev-vdW-DF2_prefactor_over_the_top_at_300_°C_per_s": "3.5e+12", "log10_rate_constant_per_s": {"rev-vdW-DF2": [12.5, 12.5, 12.5], "r²SCAN+rVV10": [12.1, 12.2, 12.2], "optB88-vdW": [12.5, 12.5, 12.5], "RPBE": [12.8, 12.7, 12.7], "range": [0.7, 0.5, 0.5], "range_without_RPBE": [0.4, 0.3, 0.3]}}, "backward": {"rev-vdW-DF2_zero_point_change_to_the_top_eV": 0.02, "rev-vdW-DF2_prefactor_over_the_top_at_300_°C_per_s": "7.3e+12", "log10_rate_constant_per_s": {"rev-vdW-DF2": [5.1, 6.4, 7.4], "r²SCAN+rVV10": [4.1, 5.6, 6.7], "optB88-vdW": [5.5, 6.8, 7.7], "RPBE": [6.5, 7.6, 8.4], "range": [2.4, 2.0, 1.7], "range_without_RPBE": [1.4, 1.2, 1.0]}}}, "in_rev-vdW-DF2": {"apart": {"SiOC(CH3)(CHC(CH3)(O))*": "C to 1 Mo (×2); O to 2 Mo; C to 2 Mo; O to 1 Mo; Si to 5 Mo", "acac*": "C to 1 Mo; O to 2 Mo (×2); C to 2 Mo (×2)", "Si*": "Si to 6 Mo"}, "along_the_path": {"before": {"eV_against_the_top_on_the_structures_mesh": -0.02, "parting_O14–Si15_Å": 1.9, "bonded": "C to 1 Mo (×2); O to 2 Mo; C to 2 Mo; O to 1 Mo; Si to 5 Mo"}, "top": {"eV_against_the_top_on_the_structures_mesh": 0.0, "parting_O14–Si15_Å": 2.11, "bonded": "C to 1 Mo (×2); O to 2 Mo; C to 2 Mo; O to 1 Mo; Si to 6 Mo"}, "after": {"eV_against_the_top_on_the_structures_mesh": -0.37, "parting_O14–Si15_Å": 3.23, "bonded": "C to 1 Mo (×2); O to 2 Mo; C to 2 Mo; O to 1 Mo; Si to 6 Mo"}}, "at_the_top": {"bonds_to_the_slab_Å": {"C5–Mo(s)": [2.45], "O6–Mo(s)": [2.18, 2.19], "C7–Mo(s)": [2.4], "C9–Mo(s)": [2.35, 2.41], "O14–Mo(s)": [2.08], "Si15–Mo(s)": [2.5, 2.52, 2.65, 2.77, 3.1, 3.2]}, "own_bonds_Å": {"C1–C5": 1.49, "C5–O6": 1.36, "C5–C7": 1.39, "C7–C9": 1.47, "C9–C10": 1.51, "C9–O14": 1.42, "O14–Si15": 2.11}, "bader_charge_e": -1.45, "bader_charges_e": {"C1": 0.01, "C5": 0.48, "O6": -1.12, "C7": -0.12, "C9": 0.21, "C10": 0.04, "O14": -1.12, "Si15": -0.0}, "work_function_eV": {"clean": 4.45, "with_it": 4.1}, "d_band_centre_of_the_bonded_atoms_when_clean_eV": -0.18, "largest_move_of_a_slab_atom_Å": 0.22, "wavenumbers_cm-1": "92i 82 110 128 150 161 180 221 236 254 271 278 329 360 377 405 471 491 553 578 775 828 875 931 984 1003 1015 1066 1169 1214 1277 1348 1352 1402 1408 1423 1426 1498 2906 2917 2962 2994 3004 3030 3038", "structure_Å": "C1 0.00 0.00 2.41; H2 0.33 1.04 2.31; H3 0.63 -0.63 1.76; H4 0.15 -0.32 3.45; C5 -1.45 -0.14 2.07; O6 -1.94 -1.38 1.80; C7 -2.34 0.93 2.10; H8 -1.90 1.94 2.11; C9 -3.80 0.85 2.10; C10 -4.50 -0.01 3.13; H11 -4.08 -1.02 3.13; H12 -5.57 -0.08 2.91; H13 -4.36 0.43 4.13; O14 -4.43 2.13 1.98; Si15 -3.90 3.72 0.70; Mo(s) -2.98 -0.35 0.18; Mo(s) -1.03 -2.38 0.09; Mo(s) -4.96 1.36 0.11; Mo(s) -5.03 4.06 -1.53; Mo(s) -3.00 2.18 -1.43; Mo(s) -2.02 4.61 -0.69; Mo(s) -4.03 6.49 -0.69; Mo(s) -7.00 3.32 -0.01"}}, "run_times": ["a search for a fragment's poses with the learned potential PET-MAD (81 atoms): 775 s on 16 vCPUs (Intel Xeon).", "a search for a step's saddles with the learned potential PET-MAD (81 atoms): 1,402 s on 16 vCPUs (Intel Xeon).", "rev-vdW-DF2 search for a saddle and its ends in our DFT code, with the learned potential PET-MAD choosing the steps (81 atoms): 420 s on 16 vCPUs (AMD EPYC).", "rev-vdW-DF2 relaxation of a slab in our DFT code (66 atoms): 29 s on 16 vCPUs (AMD EPYC).", "rev-vdW-DF2 single point on a slab in our DFT code, with a search for lower electronic states, 3 runs (66 to 81 atoms): 16 to 1,296 s each on 16 vCPUs (AMD EPYC, Intel Xeon).", "r²SCAN+rVV10 single point on a slab in our DFT code, with a search for lower electronic states, 2 runs (66 to 81 atoms): 117 to 151 s each on 16 vCPUs (AMD EPYC).", "optB88-vdW single point on a slab in our DFT code, with a search for lower electronic states, 2 runs (66 to 81 atoms): 36 to 47 s each on 16 vCPUs (AMD EPYC).", "RPBE single point on a slab in our DFT code, with a search for lower electronic states, 2 runs (66 to 81 atoms): 34 to 81 s each on 16 vCPUs (AMD EPYC, Intel Xeon).", "searches for saddles and their ends with a learned potential, and not DFT (81 atoms): 11 s on one shared H100.", "rev-vdW-DF2 force constants of an adsorbate by finite differences in our DFT code, 3 runs (81 atoms): 475 to 911 s each on 16 vCPUs (AMD EPYC, Intel Xeon)."]}